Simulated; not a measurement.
{"formula": "C2HCuN4O2", "space_group": "P2_12_12_1", "property": "relaxed structure and formation energy", "method": {"name": "r²SCAN+rVV10", "program": "dft", "known_error": "On molecular and organic crystals with hydrogen in our tests, none with a Hubbard U, it put 14 formation energies 0.1 eV per atom below their measured enthalpies, and made volumes 5% too small, on average. Its competing phases and elements may have used any of our builds. Put on one zero, their energies agreed within 0.13 meV per atom in nine of ten, but about one magnetic run in fifty ended in another state."}, "notes": ["The hull is built from a list of measured and predicted phases of these elements, in the same method. Most of those were relaxed by a learned potential and then loosely by DFT, which in a few left the potential's cell as it was.", "In our tests the cohesive energies of 22 transition metals missed by 0.4 eV per atom on average, and a compound carries its elements' errors in proportion.", "An organic compound can lie far above the hull and still keep, since its bonds change only over high barriers.", "The groups are judged by their atoms' distances, and leave out bonds to metals.", "A label such as C1 counts that element's sites, in the structure's order.", "The formation energy is relative to fcc Cu, graphite, O₂ molecules, N₂ molecules and H₂ molecules.", "Our list of phases has no other structure of this formula, so none was compared.", "r²SCAN+rVV10 puts Cu's and Ag's filled d levels too high, so such a compound's gap is typically 0.6 to 1.1 eV too narrow, and can close."], "caution": "Some of these results are doubtful; see the notes after them.", "structure": {"cell": {"a": 4.809, "b": 9.229, "c": 10.337}, "sites": [["Cu", "4a", 0.1647, 0.1456, 0.4148], ["C", "4a", 0.0488, 0.3941, 0.2431], ["C", "4a", 0.2192, 1.0009, 0.6661], ["O", "4a", 0.0461, 0.3109, 0.7733], ["O", "4a", 0.1356, 0.4173, 0.9581], ["N", "4a", 0.0003, 0.4042, 0.8572], ["N", "4a", -0.0126, 0.8286, 0.1423], ["N", "4a", 0.1308, 0.0022, 0.2757], ["N", "4a", 0.2004, 0.8968, 0.0826], ["H", "4a", 0.205, 0.3615, 0.1744]], "relaxed_in": "r²SCAN+rVV10", "before_relaxation": {"source": "a measured one from the Crystallography Open Database", "space_group": "P2_12_12_1", "cell": {"a": 4.849, "b": 9.475, "c": 10.518}, "sites": [["Cu", "4a", 0.1457, 0.1526, 0.4114], ["C", "4a", 0.03, 0.4046, 0.253], ["C", "4a", 0.2147, 0.9901, 0.6559], ["O", "4a", 0.0358, 0.2945, 0.7985], ["O", "4a", 0.1386, 0.4118, 0.9687], ["N", "4a", 0.0007, 0.3908, 0.8734], ["N", "4a", 0.0102, 0.8356, 0.1394], ["N", "4a", 0.1374, 0.0161, 0.2624], ["N", "4a", 0.2195, 0.9045, 0.0772], ["H", "4a", 0.1622, 0.3784, 0.1934]]}}, "values": {"formation_energy_eV_per_atom": -0.002, "energy_above_hull_meV_per_atom": 504, "cohesive_energy_eV_per_atom": 4.68, "band_gap_eV": 0.95, "gap_is_direct": false, "least_direct_gap_eV": 1.0, "density_g_per_cm3": 2.56, "volume_Å3_per_atom": 11.47, "magnetic_order": "none", "covalent_groups_of_non_metals_per_formula_unit": {"C2HN4O2": 1}, "dimensions_of_bonding": 3, "is_polar": false, "nearest_neighbours_Å": {"C–H": 1.08, "O–N": 1.23, "C–N": 1.33, "Cu–N": 1.89}, "neighbours": {"Cu": "3 N (1 at 1.89, 1 at 1.93 and 1 at 1.96 Å) and 1 O at 2.70 Å [CuN₃ trigonal plane; 1 more O at 2.87 Å]", "C1": "1 H at 1.08 Å and 2 N at 1.33 and 1.34 Å (N–C–N 112°)", "C2": "3 N (2 at 1.34 and 1 at 1.40 Å)", "O1": "1 N at 1.24 Å and 1 Cu at 2.70 Å (N–O–Cu 106°)", "O2": "1 N at 1.23 Å", "N1": "2 O at 1.23 and 1.24 Å (124° apart) and 1 C at 1.40 Å", "N2 and N4": "1 C at 1.34 Å, 1 N at 1.35 Å (C–N–N 105 to 107°) and 1 Cu at 1.89 to 1.93 Å", "N3": "2 C at 1.33 and 1.34 Å (102° apart) and 1 Cu at 1.96 Å", "H": "1 C at 1.08 Å"}, "shortest_distances_of_other_pairs_Å": {"Cu–C": 2.93, "Cu–Cu": 3.55}, "lowest_mixture_of_other_formulas": [{"formula": "C3H3O3N3", "space_group": "C2/c", "share_of_atoms": 0.4, "formation_energy_eV_per_atom": -0.711, "structure_is_from": "the Materials Project"}, {"formula": "N2", "space_group": "P4_2/mnm", "share_of_atoms": 0.3, "formation_energy_eV_per_atom": -0.047, "structure_is_from": "the Materials Project"}, {"formula": "CO2", "space_group": "Pa-3", "share_of_atoms": 0.15, "formation_energy_eV_per_atom": -1.384, "structure_is_from": "the Materials Project"}, {"formula": "Cu", "share_of_atoms": 0.1}, {"formula": "C", "share_of_atoms": 0.05}], "energy_above_that_mixture_meV_per_atom": 504}, "measured": ["Measured at an unlisted temperature: a = 4.849 Å, b = 9.475 Å and c = 10.518 Å (Qu et al., Dalton transactions, 2016; COD 7040803). The relaxed volume is 5.1% smaller. In the measured cell, the relaxed fractional coordinates put the farthest atom 0.33 Å from its measured place.", "Measured: volume 12.08 Å³/atom (296 K, diffraction)."], "notes_on_the_results": {"notes": ["DFT reaches this structure both by itself and after a learned potential has taken the relaxation's first steps. No distortion of lower symmetry was looked for, except any that an order of spins or orbitals brings, so the crystal may be unstable against one.", "Its volume ends 5% smaller than in the measured structure from which it began.", "The relaxed crystal is itself among the listed phases, and the Materials Project or the COD lists a sample in its space group.", "No moments survive from a start with parallel spins.", "The band gap is indirect, from a point near k = (0, 0.27, 0) to a point near k = (0.37, 0, 0). The least direct gap lies at Γ. Here k is in the reciprocal axes of the conventional cell."]}, "run_times": {"relaxation_and_ground_state": ["The learned potential PET-MAD, first guess at the structure, which DFT may not use (40 atoms): 30 s on 4 vCPUs (AMD EPYC).", "r²SCAN+rVV10 single point, 5 runs (40 atoms): from 17 s (24 k-points, spin-polarised) to 27 s (96 k-points) on 16 vCPUs, summing to 1.7 min.", "r²SCAN+rVV10 relaxation, 4 runs (40 atoms): from 12 s (24 k-points, 2 steps) to 40 s (24 k-points, 13 steps) on 16 vCPUs (AMD EPYC), summing to 87 s.", "r²SCAN+rVV10 single point with band energies, 2 runs (40 atoms, 60 k-points): 19 s (bands at 20 k-points) and 40 s (bands at 92 k-points) on 16 vCPUs (AMD EPYC).", "Together these used 68 vCPU-minutes."]}}